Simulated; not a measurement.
{"formula": "Ag2Se", "space_group": "P2_12_12_1", "property": "optical response and colour of a metal", "method": {"name": "r²SCAN", "program": "dft", "known_error": "In our tests on 21 metals, its reflectance near 633 nm missed the measured one by 4 percentage points in the median, but by 19 to 28 in copper, TiN and AuAl₂, and in an earlier test by 38 in VN."}, "notes": ["The spectrum is that of independent particles, without local fields or spin–orbit coupling. The free electrons' damping isn't calculated, but taken as 0.1 eV. The transitions between bands are smeared by 0.1 eV, and their lifetimes, which would smooth peaks and dips, are left out.", "A reflectance is a flat surface's at normal incidence, and the colour is that of its mirror reflection in daylight. They and ε are means over polarisations. The film is free-standing and has that mean ε, and the sunlight is AM1.5G. The sphere is far smaller than the wavelength, and a value for a range is a mean over photon energy.", "r²SCAN puts the filled d bands of Ag too high, so any transitions from them begin too low, in a true metal by some tenths of an eV.", "The remaining notes are on the crystal's structure and ground state.", "r²SCAN puts Cu's and Ag's filled d levels too high, so such a compound's gap is typically 0.6 to 1.1 eV too narrow, and can close."], "caution": "Some of these results are doubtful; see the notes after them.", "structure": {"cell": {"a": 4.441, "b": 7.067, "c": 7.691}, "sites": [["Ag", "4a", 0.0204, 0.2313, 0.3757], ["Ag", "4a", 0.1861, 0.6181, 0.5564], ["Se", "4a", 0.1209, 0.9931, 0.6618]], "relaxed_in": "r²SCAN", "starting_structure": "a measured one from the Crystallography Open Database"}, "values": {"unscreened_plasma_energy_of_free_electrons_eV": null, "polarisation_of_plasmon_and_onset": "none, as they are those of the mean ε", "lowest_plasmon_eV": null, "interband_onset_eV": null, "reflectance_percent": {"450 nm": 43, "550 nm": 41, "633 nm": 38, "650 nm": 37}, "permittivity_at_633_nm": {"ε1": 16, "ε2": 6.1}, "interband_ε2": {"0.5 eV": 4.2, "0.75 eV": 3.7, "1 eV": 3.5, "1.25 eV": 3.6, "1.5 eV": 3.8, "2 eV": 6.5, "3 eV": 14, "5 eV": 8.6}, "colour_CIELAB": {"L*": 70, "a*": -2, "b*": -2, "C*": 3}, "sunlight_absorbed_by_an_opaque_piece_percent": 64, "daylight_through_a_10_nm_film_percent": 34, "width_of_hyperbolic_range_eV": 0.0, "absorption_of_a_small_sphere_in_water_um2_per_um3": {"400 to 700 nm": 8.1, "700 to 1350 nm": 1.9}, "mean_interband_ε2_from_800_to_2500_nm": 3.7}, "ground_state": {"method": "r²SCAN", "program": "dft", "energy_above_hull_meV_per_atom": 0, "magnetic_order": "none"}, "notes_on_the_results": {"notes": ["In this method it is a semimetal, whose few free carriers depend on how the Fermi level is smeared. Their plasma energy comes out about 0.4 eV, which is too rough to count as a value, and the plasmon gets none either.", "Up to 8 eV, the mean ε₂ of the transitions between bands has a local peak of 15 at 2.8 eV. It is already over 1 at 0.3 eV, the lowest energy that is looked at, so no onset is given.", "At 633 nm, depending on the polarisation, it reflects 37% along a, 39% along b and 37% along c, a contrast of 3 points by the unrounded values.", "The absorption of a small sphere of it in water has no strong, clear peak between 0.5 and 5 eV, but rises to 49 μm² per μm³ by 5 eV. The sphere's plasmon needs ε₁ near −3.5 and a small ε₂.", "From 5.42 eV to 6.26 eV, ε₁ is negative for one polarisation and positive for another, and that is the widest of several such stretches. But to count as hyperbolic it has to be larger in size than ε₂ in both, and no such range is 0.05 eV wide. Within that stretch it comes nearest at 5.60 eV, where ε is −0.72 + 6.7i along a, 0.57 + 7.7i along b and 1.2 + 7.0i along c."]}, "run_times": {"this_property": ["r²SCAN single point with independent-particle optics (12 atoms, 240 k-points, 70 empty bands): 66 min on 4 vCPUs (AMD EPYC)."]}}